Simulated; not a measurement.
{"formula": "SrCa7Mn8O23", "space_group": "Pm", "property": "band gap", "method": {"name": "HSE06, without phonons or spin–orbit coupling", "program": "dft", "known_error": "In our tests HSE06 and r²SCAN disagreed on which magnets are half-metals, as on Co₂MnSi and Co₂FeSi, and we have no test of one spin's gap against measurement."}, "notes": ["HSE06 exaggerates a metal's splitting of the spins, and can make a half-metal of one that really has no such gap, or no moments.", "The calculation keeps the crystal's symmetry, so it could miss a gap that needs orbitals or charges to order, or atoms to pair.", "The remaining notes are on the crystal's structure and ground state.", "r²SCAN+U can choose the wrong magnetic order, or give one to a crystal that really has none."], "caution": "The crystal's structure or ground state is in some doubt; see the notes after the results.", "structure": {"cell": {"a": 7.489, "b": 7.55, "c": 7.521, "beta": 90.43}, "sites": [["Sr", "1a", 0, 0, 0], ["Ca", "1a", 0.0136, 0, 0.476], ["Ca", "1a", 0.4895, 0, 0.0035], ["Ca", "1a", 0.5072, 0, 0.488], ["Ca", "1b", 0.4564, 0.5, 0.5135], ["Ca", "1b", 0.4795, 0.5, 0.0349], ["Ca", "1b", 0.9777, 0.5, 0.0261], ["Ca", "1b", 0.9813, 0.5, 0.5219], ["Mn", "2c", 0.2418, 0.2494, 0.758], ["Mn", "2c", 0.2423, 0.2517, 0.2587], ["Mn", "2c", 0.7352, 0.2637, 0.7528], ["Mn", "2c", 0.7407, 0.249, 0.262], ["O", "1a", 0.1951, 0, 0.7274], ["O", "1a", 0.2697, 0, 0.2892], ["O", "1a", 0.7045, 0, 0.2315], ["O", "1b", 0.2185, 0.5, 0.2212], ["O", "1b", 0.2898, 0.5, 0.7849], ["O", "1b", 0.7023, 0.5, 0.7056], ["O", "1b", 0.778, 0.5, 0.2819], ["O", "2c", 0.2081, 0.2861, 0.5091], ["O", "2c", 0.2763, 0.2203, 0.0088], ["O", "2c", 0.4926, 0.284, 0.2958], ["O", "2c", 0.4939, 0.1976, 0.7272], ["O", "2c", 0.7066, 0.2664, 0.0042], ["O", "2c", 0.7764, 0.2024, 0.5139], ["O", "2c", 0.9884, 0.2853, 0.7928], ["O", "2c", 0.9918, 0.2232, 0.2317]], "relaxed_in": "r²SCAN+U (U = 1.7 eV on Mn)", "starting_structure": "a calculated one from the Materials Project"}, "values": {"band_gap_eV": 0.0, "gap_of_one_spin_eV": 3.69, "sizes_of_the_largest_moments_within_atomic_spheres_μB": {"Mn": 2.94}}, "ground_state": {"method": "r²SCAN+U", "program": "dft", "energy_above_hull_meV_per_atom": 42, "band_gap_eV": 0.0, "magnetic_order": "ferromagnetic", "kind_of_order_is_decided_in_this_method": false}, "notes_on_the_results": {"notes": ["It is a half-metal in HSE06: the minority spin has a gap of 3.69 eV, with the Fermi level about 1.9 eV above the gap's lower edge.", "In r²SCAN+U it is a half-metal too.", "The remaining notes are on the crystal's structure and ground state.", "The crystal's relaxation began in space group Amm2 with 39 atoms in the primitive cell, and didn't keep that symmetry.", "The magnetic order is undecided, since the lowest states are too close to rank with confidence.", "The ground state's Fermi level lies about 0.5 eV above a gap of about 0.4 eV, with 1 electron between them for every 39 atoms.", "The crystal comes out as a metal with its U, which suits insulators: a U favours moments, and an order of charges or orbitals that would open a gap can be missed."]}, "run_times": {"this_property": ["HSE06 single point with band energies, 2 runs (39 atoms, 36 k-points, bands at 10 k-points, spin-polarised): 2.5 to 2.7 min each on 32 vCPUs (AMD EPYC).", "PBEsol+U single point, 6 runs (39 atoms, 8 k-points, spin-polarised): 24 to 44 s each on 4 vCPUs, summing to 3.5 min.", "PBEsol+U search for the lowest filling of the orbitals (39 atoms, 8 k-points, spin-polarised, light settings): 47 s on 4 vCPUs (AMD EPYC).", "Together these used 3.1 vCPU-hours."]}}